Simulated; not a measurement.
{"material": "amorphous SiO₂/largely crystalline HfO₂ with an oxide layer of 75% Ba and 25% Eu", "family": "dipole layers between amorphous silica and largely crystalline hafnia", "design": {"dopant": "Eu", "codopant": "Ba", "share": 75}, "added_cations_1e14_per_cm2": {"Ba": 5.44, "Eu": 1.81}, "method": "Learned potentials made this structure. NEP89 quenched the two films, and PET-MAD relaxed them, and then, with every mass set to 25 u, melted the middle of the stack at 5000 K, held it at 3200 K for 4.5 ps, cooled it to 1400 K in 9 ps and then to 100 K, and relaxed it. r²SCAN in VASP at 420 eV (PAW, Γ point, dipole correction) then relaxed it for up to 12 steps, towards 0.12 eV/Å. Atoms tagged 0 stayed where the potentials put them, and those tagged 2 moved as one body. A threshold shift is the vacuum step of a blank, which is the same stack with a layer of HfO₂, less this stack's. The learned potential is poor for open 4f shells, so it melted Y in place of Eu, and only the DFT relaxation tells the two apart. There Eu is trivalent, with its 4f electrons held in the core, so their levels are left out of the gap. Our DFT code has no PAW file of Eu, Gd or Yb with 4f in the core, so VASP calculated these cells. The undoped ones are our DFT code's.", "check_against_measurements": "This method missed its check: for six elements, differences between mean shifts were 0.32 V off, where 0.25 was allowed and predicting no change gives 0.44. That supports a large change's direction, and not its size. The other quantities are unchecked. No measured shift was compared for Ba. No measured shift was compared for Eu.", "limits": "There is no silicon channel, gate metal or fixed charge, and the layer was put at the interface by hand. The potentials have no explicit long-range electrostatics. PET-MAD's energies favour large dipoles more than r²SCAN's do, so it probably exaggerates differences between layers. The slab's free faces can set its gap. The melt's height is fixed by an assumed volume for each oxide, which the added thickness mostly repeats.", "note": "This is one small glass. Its step scatters from glass to glass by 0.6 to 1.2 V, depending on the layer, so only the mean of many is a prediction. A state's shares are of its weight inside VASP's PAW spheres, and another division would give other shares.", "zero_of_the_shifts": "The blank only adds HfO₂ to HfO₂, which should shift nothing, yet its vacuum step lies 0.26 ± 0.05 V from that of the stack with no layer, for an unknown cause. So the zero of these shifts is unsure by about that much, and those from the blank were mostly more negative than the measured ones.", "threshold_shift_of_all_cells_V": {"mean": -1.198, "standard_error": 0.086, "cells": 127, "mean_from_the_stack_with_no_layer": -0.934}, "r2SCAN": {"vacuum_step_hafnia_less_silica_eV": 0.588, "slab_gap_eV": 3.253, "highest_filled_state_shares": {"O": 0.94, "Si": 0.0, "Hf": 0.06, "Ba": 0.0, "Eu": 0.0}, "lowest_empty_state_shares": {"O": 0.62, "Si": 0.3, "Hf": 0.0, "Ba": 0.06, "Eu": 0.03}, "threshold_shift_V": -2.446, "largest_force_left_eV_per_angstrom": 0.273, "dopants": {"Ba": {"effective_coordination_number": 5.93, "oxygen_bond_angstrom": 2.692, "share_of_its_oxygens_on_Si": 0.74, "share_of_its_oxygens_on_Hf": 0.56}, "Eu": {"effective_coordination_number": 4.75, "oxygen_bond_angstrom": 2.277, "share_of_its_oxygens_on_Si": 0.45, "share_of_its_oxygens_on_Hf": 0.55}}, "Si_O_Si_bridges": 40, "oxygens_on_one_Si": 17, "O_O_bonds": 0}, "structure_from_the_learned_potentials": {"cell_angstrom": [10.5, 10.5, 30.0], "elements": "O O Si O Si O O O O O Si Si O O O O O O O Si O O Si O O O O O Si O O O O Si O Si O Si O O Si O O O Si O O O Si O Si Si Si Si Si O O O O O O O O O Si Si Si Si O Si O Si Hf O O O Hf Hf O O O O O O Hf Hf O O O O O O O O O O O O O O O Hf Hf O O Hf Hf O O Hf Hf O O O Hf O O Hf Hf Hf O Hf O O O O O Hf O O Hf Hf O Hf O O O O Hf Hf O O Hf Hf O Ba Ba O Ba O O Ba Eu O O Ba O O Ba Eu O", "tags": "00010011011110000011101100110101000001010110010010111111110011111000000011221221212122212111122122222211211112222122112211212112221121111212111211111111111111111", "positions_angstrom": [[3.497, 2.172, 6.474], [4.709, 10.22, 8.801], [0.591, 2.062, 8.836], [7.39, 2.586, 9.446], [2.102, 1.363, 6.484], [1.678, 7.81, 5.376], [1.128, 2.022, 10.407], [5.195, 1.883, 13.248], [9.574, 1.588, 8.492], [8.463, 0.692, 10.815], [6.023, 3.407, 9.342], [8.902, 5.591, 12.032], [5.235, 4.51, 13.204], [1.025, 2.388, 5.819], [9.637, 4.157, 6.567], [4.038, 8.484, 6.028], [7.383, 0.137, 8.443], [5.687, 0.768, 6.634], [4.694, 8.71, 10.842], [5.956, 4.974, 11.836], [9.706, 6.034, 10.662], [10.448, 8.305, 9.109], [4.271, 3.194, 13.432], [5.365, 3.971, 10.698], [1.365, 6.654, 7.757], [8.922, 6.267, 8.188], [8.28, 8.128, 10.399], [2.45, 8.358, 9.925], [2.509, 8.99, 6.134], [9.025, 9.46, 12.81], [2.26, 10.498, 5.609], [2.946, 3.205, 12.419], [4.19, 7.248, 8.405], [8.236, 1.189, 9.311], [9.948, 6.637, 5.842], [6.011, 10.142, 7.776], [7.526, 5.428, 6.148], [4.041, 8.696, 9.414], [5.747, 3.474, 6.549], [4.824, 2.905, 17.83], [4.978, 2.168, 7.089], [7.57, 4.715, 11.75], [9.798, 4.997, 13.201], [4.911, 2.234, 8.732], [9.001, 5.64, 6.696], [6.558, 8.912, 12.41], [5.216, 6.1, 6.509], [1.629, 1.094, 8.033], [9.909, 3.435, 13.998], [0.963, 3.523, 8.196], [6.006, 6.742, 17.18], [9.273, 7.139, 9.525], [5.157, 8.008, 12.223], [1.605, 2.298, 12.07], [8.066, 8.438, 12.04], [5.667, 6.542, 11.685], [7.517, 6.19, 16.892], [8.548, 2.462, 13.86], [6.573, 4.87, 8.602], [2.074, 9.091, 7.687], [0.526, 2.711, 15.075], [1.867, 0.846, 12.721], [1.726, 5.226, 16.438], [0.235, 2.924, 12.593], [9.823, 8.871, 17.612], [6.244, 4.941, 6.995], [4.938, 7.596, 7.037], [1.471, 7.997, 8.682], [6.199, 8.6, 7.309], [1.042, 6.544, 6.158], [1.518, 5.007, 5.874], [0.704, 3.779, 6.594], [9.74, 8.994, 20.484], [10.025, 2.323, 20.103], [6.401, 6.437, 22.808], [9.901, 3.914, 22.618], [5.258, 3.752, 19.748], [8.151, 5.321, 23.1], [8.147, 9.2, 24.554], [4.213, 7.768, 20.378], [6.401, 3.912, 22.617], [8.369, 5.248, 20.907], [2.9, 6.436, 22.81], [8.405, 10.47, 20.811], [4.65, 5.322, 23.1], [1.149, 0.074, 23.086], [8.154, 6.762, 24.62], [7.454, 1.051, 17.357], [9.9, 1.193, 22.8], [6.197, 7.149, 18.779], [9.764, 4.906, 18.575], [9.685, 7.665, 18.698], [4.632, 5.214, 21.038], [4.648, 9.201, 24.558], [4.651, 6.761, 24.624], [1.227, 5.098, 20.948], [6.398, 9.164, 22.605], [4.649, 3.948, 24.57], [9.901, 6.439, 22.798], [4.648, 1.506, 24.615], [9.901, 9.167, 22.603], [6.401, 7.911, 24.191], [8.058, 6.177, 19.085], [4.716, 10.255, 20.892], [2.9, 9.162, 22.604], [0.178, 3.792, 16.903], [10.001, 4.233, 20.496], [1.926, 2.755, 17.547], [4.157, 8.052, 13.428], [1.149, 5.322, 23.099], [9.901, 7.909, 24.186], [1.151, 3.948, 24.571], [1.15, 1.505, 24.617], [2.927, 10.485, 18.869], [2.9, 7.91, 24.191], [2.9, 1.188, 22.799], [6.807, 4.591, 18.859], [4.859, 0.929, 18.847], [9.9, 2.655, 24.198], [6.4, 2.654, 24.197], [6.531, 2.025, 19.736], [3.372, 4.167, 16.979], [8.149, 3.947, 24.573], [4.727, 0.344, 16.844], [2.899, 3.912, 22.615], [9.562, 2.303, 17.608], [0.516, 8.81, 16.524], [4.649, 0.072, 23.085], [1.146, 6.76, 24.621], [6.4, 1.189, 22.802], [8.388, 1.322, 19.114], [2.927, 6.122, 20.375], [8.15, 1.505, 24.619], [2.818, 9.297, 20.495], [1.583, 7.75, 20.236], [7.05, 0.074, 14.794], [3.747, 2.274, 20.024], [1.149, 9.2, 24.557], [6.499, 9.94, 16.572], [8.15, 0.075, 23.085], [6.231, 9.825, 18.836], [8.003, 7.848, 20.533], [6.082, 8.646, 20.402], [2.9, 2.654, 24.195], [4.866, 5.668, 16.681], [9.331, 6.884, 15.212], [6.932, 3.477, 16.278], [3.801, 3.345, 15.01], [2.83, 0.971, 15.243], [3.408, 4.999, 18.845], [9.352, 4.358, 15.464], [9.533, 0.597, 15.498], [7.198, 0.973, 12.881], [8.438, 8.97, 16.756], [5.606, 8.081, 16.364], [3.118, 7.487, 15.644], [8.346, 6.977, 12.72], [9.872, 10.156, 18.68], [0.389, 10.024, 11.249], [1.707, 1.691, 19.522], [1.082, 10.381, 20.936]]}, "structure_after_r2SCAN": {"cell_angstrom": [10.5, 10.5, 30.0], "elements": "O O Si O Si O O O O O Si Si O O O O O O O Si O O Si O O O O O Si O O O O Si O Si O Si O O Si O O O Si O O O Si O Si Si Si Si Si O O O O O O O O O Si Si Si Si O Si O Si Hf O O O Hf Hf O O O O O O Hf Hf O O O O O O O O O O O O O O O Hf Hf O O Hf Hf O O Hf Hf O O O Hf O O Hf Hf Hf O Hf O O O O O Hf O O Hf Hf O Hf O O O O Hf Hf O O Hf Hf O Ba Ba O Ba O O Ba Eu O O Ba O O Ba Eu O", "tags": "00010011011110000011101100110101000001010110010010111111110011111000000011221221212122212111122122222211211112222122112211212112221121111212111211111111111111111", "positions_angstrom": [[3.497, 2.172, 6.474], [4.709, 10.22, 8.801], [0.591, 2.062, 8.836], [7.368, 2.564, 9.48], [2.102, 1.363, 6.484], [1.678, 7.81, 5.376], [1.172, 2.006, 10.373], [5.335, 1.516, 13.044], [9.574, 1.588, 8.492], [8.562, 0.629, 10.76], [6.011, 3.407, 9.346], [8.913, 5.42, 11.921], [5.514, 4.165, 13.184], [1.025, 2.388, 5.819], [9.637, 4.157, 6.567], [4.038, 8.484, 6.028], [7.383, 0.137, 8.443], [5.687, 0.768, 6.634], [4.767, 8.604, 10.832], [5.951, 4.881, 11.813], [9.804, 5.976, 10.626], [10.448, 8.305, 9.109], [4.503, 2.874, 13.33], [5.268, 3.997, 10.633], [1.365, 6.654, 7.757], [8.922, 6.267, 8.188], [8.245, 7.997, 10.378], [2.466, 8.354, 9.918], [2.509, 8.99, 6.134], [9.126, 9.282, 12.696], [2.26, 10.498, 5.609], [3.253, 3.027, 12.256], [4.19, 7.248, 8.405], [8.236, 1.189, 9.311], [9.948, 6.637, 5.842], [6.011, 10.142, 7.776], [7.526, 5.428, 6.148], [4.06, 8.676, 9.432], [5.747, 3.474, 6.549], [5.261, 2.284, 17.667], [4.978, 2.168, 7.089], [7.533, 4.73, 11.45], [9.639, 4.643, 13.067], [4.911, 2.234, 8.732], [9.001, 5.64, 6.696], [6.622, 8.733, 12.414], [5.216, 6.1, 6.509], [1.629, 1.094, 8.033], [10.211, 3.124, 13.968], [0.963, 3.523, 8.196], [6.442, 6.144, 16.999], [9.305, 7.092, 9.528], [5.165, 7.952, 12.272], [1.873, 2.188, 11.973], [8.116, 8.249, 12.03], [5.509, 6.409, 11.878], [7.961, 5.609, 16.721], [8.903, 2.105, 13.79], [6.573, 4.87, 8.602], [2.074, 9.091, 7.687], [0.811, 2.235, 14.98], [2.084, 0.69, 12.502], [2.189, 4.698, 16.382], [0.663, 2.983, 12.614], [10.236, 8.337, 17.419], [6.244, 4.941, 6.995], [4.938, 7.596, 7.037], [1.471, 7.997, 8.682], [6.199, 8.6, 7.309], [1.042, 6.544, 6.158], [1.518, 5.007, 5.874], [0.704, 3.779, 6.594], [10.147, 8.42, 20.278], [10.443, 1.724, 19.907], [6.848, 5.73, 22.594], [10.348, 3.206, 22.404], [5.752, 3.127, 19.59], [8.598, 4.614, 22.886], [8.594, 8.493, 24.34], [4.693, 7.113, 20.22], [6.848, 3.205, 22.402], [8.805, 4.616, 20.72], [3.348, 5.729, 22.595], [8.83, 9.838, 20.611], [5.097, 4.615, 22.886], [1.596, -0.633, 22.872], [8.601, 6.054, 24.406], [7.878, 0.427, 17.229], [10.347, 0.486, 22.586], [6.638, 6.536, 18.599], [10.225, 4.382, 18.438], [10.102, 7.13, 18.497], [5.114, 4.562, 20.857], [5.095, 8.494, 24.344], [5.098, 6.054, 24.409], [1.685, 4.43, 20.747], [6.845, 8.457, 22.39], [5.096, 3.24, 24.355], [10.348, 5.732, 22.584], [5.095, 0.798, 24.4], [10.348, 8.46, 22.388], [6.848, 7.204, 23.976], [8.502, 5.576, 18.92], [5.165, 9.593, 20.703], [3.348, 8.455, 22.39], [0.632, 3.285, 16.794], [10.437, 3.62, 20.315], [2.293, 2.253, 17.51], [4.174, 8.184, 13.477], [1.596, 4.614, 22.885], [10.348, 7.202, 23.971], [1.598, 3.241, 24.357], [1.597, 0.798, 24.403], [3.392, 9.888, 18.734], [3.348, 7.203, 23.977], [3.347, 0.481, 22.584], [7.285, 3.978, 18.678], [5.32, 0.302, 18.697], [10.348, 1.948, 23.984], [6.847, 1.947, 23.982], [7.003, 1.412, 19.566], [3.802, 3.556, 16.871], [8.596, 3.24, 24.358], [5.124, -0.297, 16.707], [3.346, 3.205, 22.401], [9.847, 1.877, 17.42], [0.94, 8.24, 16.337], [5.096, -0.635, 22.87], [1.593, 6.053, 24.406], [6.847, 0.482, 22.588], [8.83, 0.751, 18.948], [3.401, 5.471, 20.224], [8.597, 0.798, 24.404], [3.282, 8.622, 20.295], [2.14, 7.067, 19.842], [7.315, -0.306, 14.704], [4.303, 1.66, 19.91], [1.596, 8.493, 24.342], [6.906, 9.355, 16.436], [8.597, -0.632, 22.871], [6.646, 9.185, 18.644], [8.449, 7.217, 20.34], [6.528, 8.0, 20.212], [3.347, 1.947, 23.98], [5.293, 5.065, 16.545], [9.672, 6.467, 15.029], [7.426, 2.93, 16.252], [4.054, 2.844, 14.887], [3.554, 0.232, 14.783], [3.895, 4.386, 18.7], [9.855, 4.042, 15.36], [9.926, 0.157, 15.391], [7.427, 0.743, 12.834], [8.857, 8.439, 16.553], [6.052, 7.48, 16.164], [3.386, 7.01, 15.917], [8.412, 6.794, 12.684], [10.299, 9.622, 18.468], [0.433, 10.006, 11.181], [2.212, 1.121, 19.492], [1.507, 9.649, 20.74]]}, "run_times": ["melt and quench of 2 cells with the learned potential PET-MAD, 64 runs (161 atoms): 1,944 to 5,264 s each on 4 vCPUs (AMD EPYC, Intel Xeon).", "r²SCAN relaxation in VASP, 128 runs (161 atoms): 1,142 to 6,429 s each on 16 vCPUs (AMD EPYC, Intel Xeon).", "HSE06 single point in VASP, 4 runs (161 atoms): 1,401 to 2,580 s each on 16 vCPUs (AMD EPYC)."]}